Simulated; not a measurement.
{"formula": "Ca3MgZn", "space_group": "Cmcm", "property": "plasma frequency and Fermi velocity", "method": {"name": "r²SCAN", "program": "The DFT code and BoltzTraP2 26.3.1", "known_error": "In our tests on 28 metals, its plasma frequencies missed the measured ones by 13% in the median and were mostly too high, most of all in the magnets Fe and FeSn, at 1.7 and 2.6 times the measured."}, "notes": ["BoltzTraP2 interpolated the bands from 2008 irreducible k-points. The sums over the Fermi surface are at 300 K, without spin–orbit coupling. The plasma frequency is Drude's, unscreened. All electrons are taken to have one mean free path λ, which isn't calculated. Correlations that make electrons heavier are left out."], "structure": {"cell": {"a": 5.397, "b": 21.077, "c": 5.392}, "sites": [["Ca", "4c", 0, 0.0691, 0.25], ["Ca", "4c", 0, 0.2497, 0.25], ["Ca", "4c", 0, 0.4295, 0.25], ["Mg", "4c", 0, 0.8408, 0.25], ["Zn", "4c", 0, 0.66, 0.25]], "relaxed_in": "r²SCAN", "starting_structure": "a calculated one from the Alexandria database"}, "values": {"plasma_frequency_eV": 4.38, "rms_fermi_velocity_1e5_m_per_s": 5.21, "resistivity_times_mean_free_path_1e-16_ohm_m2": 14.4, "lowest_plasma_frequency_eV": 3.95, "highest_plasma_frequency_eV": 4.61, "resistivity_times_mean_free_path_along_best_axis_1e-16_ohm_m2": 13.4, "resistivity_times_mean_free_path_along_worst_axis_1e-16_ohm_m2": 16.5}, "ground_state": {"method": "r²SCAN", "program": "dft", "energy_above_hull_meV_per_atom": 51, "magnetic_order": "none"}, "notes_on_the_results": {"notes": ["The plasma frequency is 4.61 eV along c, 4.56 along a and 3.95 along b, with a root mean square of 4.38. On their own k-mesh, these sums have 0.83 states per eV and atom at the Fermi level.", "The resistivity times λ is 13.4 × 10⁻¹⁶ Ω m² along c, 13.8 along a and 16.5 along b, with a harmonic mean of 14.4."]}, "run_times": {"this_property": ["r²SCAN single point with band energies, 10 runs (10 atoms, 144 k-points): from 8 s (bands at 56 k-points) to 33 s (bands at 1,004 k-points) on 16 vCPUs (AMD EPYC), summing to 3.6 min.", "BoltzTraP2, band interpolation and Boltzmann transport, 5 runs (10 atoms, 9 bands): from 5 s (56 irreducible k-points) to 34 s (2,008 irreducible k-points) on 4 vCPUs (AMD EPYC), summing to 70 s.", "Together these used 62 vCPU-minutes."]}}